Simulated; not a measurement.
{"material": "amorphous Ge₀.₇Sm₀.₃O₁.₈₅ on GaN", "family": "amorphous insulators on GaN and silicon carbide", "design": {"channel": "GaN", "host": "Ge", "guest": "Sm", "share": 0.3, "nitrogen": 0}, "what": "one periodic stack of amorphous Ge₀.₇Sm₀.₃O₁.₈₅ and GaN(0001), with two interfaces", "formula": "Ga120Sm12Ge28H18N120O83", "method": "Quenched from the melt with the learned potential PET-MAD, and partly relaxed in r²SCAN (our DFT code) with the channel's inner planes held. The barriers use this stack's line-up, HSE06 edges for the channel, and dielectric-dependent PBE0 edges for the vibrating glass. The channel is two mirrored halves, whose backs are capped with hydrogen and face each other across a gap.", "check_against_measurements": {"summary": "Barriers for holes were compared with 18 photoemission values from three groups, mostly of simple oxides on GaN. A change of insulator within one group's values was 0.63 eV off, against 1.03 eV for predicting no change, but among the metal oxides alone it was hardly better than predicting no change. Barriers for electrons failed the same check (1.6 eV off, no better than no change), and oxynitrides, the interface's own dipole and the other properties are unchecked.", "properties": {"barrier for holes": {"bar": "missed, with an error in a change of 0.63 eV, where 0.5 was allowed and predicting no change gives 1.03", "least_change_taken_as_resolved": "0.65 eV"}}, "failed": {"barrier for electrons": "an error in a change of 1.63 eV, against a bar of 0.50 and 1.60 for predicting no change"}}, "known_limit": "Against 12 measured cases on GaN and SiC, ten of this method's conduction edges were within about 0.8 eV, as often high as low. MgO's was about 3 eV too low, and that of an oxide of Al and Ti 1.5 eV too high. So a change in the barrier for electrons between insulators was no better than predicting none. Where our DFT code holds a lanthanide's 4f shell in the core, it uses pslibrary's PAW files with an added f projector. That projector was set by agreement with VASP, so a repeat in VASP isn't wholly independent.", "caveats": ["The learned potential treated Sm as Y. DFT has Sm with its 4f shell in the core, so the edges leave out any 4f levels.", "By our own rule, a cell is partly crystallised if its cations' strongest Bragg peak is over half a perfect crystal's. Glassy ones have 0.15 to 0.4 of it, and some lie between.", "The hybrid's gaps of these glasses can miss those of real films by about 2 eV either way. Silica's is 9.9 eV against a measured 8.9 (Afanas'ev and Stesmans, 2000), and MgO's barriers on GaN are 2.3 eV for holes and 0.1 for electrons, against a measured 1.2 and 2.8 (Supardan and colleagues, 2019)."], "quench_ps": 13.8, "partly_crystallised": false, "strongest_bragg_peak_of_the_cations": 0.185, "barriers_ev": {"electrons": 1.459, "holes": 1.277}, "r2scan_gap_at_one_k_point_ev": 2.19, "largest_force_left_ev_angstrom": 0.623, "structure_from_learned_potential": {"lattice_angstrom": [[9.567, 5.524, 0.0], [-9.567, 5.524, 0.0], [0.0, 0.0, 47.106]], "sites_fractional": [["Ga", 0.9965, 0.4935, 0.5932], ["Ga", 0.1669, 0.8334, 0.5913], ["Ga", 0.9996, 0.9984, 0.5933], ["Ga", 0.17, 0.3322, 0.5963], ["Ga", 0.3343, 0.6691, 0.5962], ["Ga", 0.3295, 0.1618, 0.5956], ["Ga", 0.5038, 0.4978, 0.5968], ["Ga", 0.6663, 0.8287, 0.5973], ["Ga", 0.5031, 0.9973, 0.5941], ["Ga", 0.6632, 0.3294, 0.5967], ["Ga", 0.8337, 0.6643, 0.5932], ["Ga", 0.8438, 0.168, 0.5999], ["N", 0.1657, 0.6636, 0.581], ["N", 0.3355, 0.9985, 0.5808], ["N", 0.1675, 0.1656, 0.5813], ["N", 0.338, 0.5021, 0.5837], ["N", 0.5018, 0.8304, 0.582], ["N", 0.4986, 0.3305, 0.5825], ["N", 0.6661, 0.6643, 0.5817], ["N", 0.8298, 0.9979, 0.5831], ["N", 0.6752, 0.169, 0.5837], ["N", 0.828, 0.4932, 0.5819], ["N", 0.9995, 0.8313, 0.5796], ["N", 0.003, 0.3301, 0.5818], ["Ga", 0.167, 0.666, 0.5399], ["Ga", 0.3341, 0.0006, 0.5399], ["Ga", 0.1672, 0.1669, 0.5404], ["Ga", 0.3341, 0.5003, 0.5414], ["Ga", 0.5003, 0.8326, 0.5407], ["Ga", 0.5001, 0.3333, 0.541], ["Ga", 0.6659, 0.6667, 0.5406], ["Ga", 0.8318, 0.0, 0.5413], ["Ga", 0.6694, 0.1679, 0.5416], ["Ga", 0.832, 0.4986, 0.5403], ["Ga", 0.9997, 0.8333, 0.5392], ["Ga", 1.0, 0.3315, 0.5408], ["N", 0.0, 0.5, 0.5269], ["N", 0.1667, 0.8333, 0.5269], ["N", 0.0, 0.0, 0.5269], ["N", 0.1667, 0.3333, 0.5269], ["N", 0.3333, 0.6667, 0.5269], ["N", 0.3333, 0.1667, 0.5269], ["N", 0.5, 0.5, 0.5269], ["N", 0.6667, 0.8333, 0.5269], ["N", 0.5, 0.0, 0.5269], ["N", 0.6667, 0.3333, 0.5269], ["N", 0.8333, 0.6667, 0.5269], ["N", 0.8333, 0.1667, 0.5269], ["Ga", 0.0, 0.5, 0.4854], ["Ga", 0.1667, 0.8333, 0.4854], ["Ga", 0.0, 0.0, 0.4854], ["Ga", 0.1667, 0.3333, 0.4854], ["Ga", 0.3333, 0.6667, 0.4854], ["Ga", 0.3333, 0.1667, 0.4854], ["Ga", 0.5, 0.5, 0.4854], ["Ga", 0.6667, 0.8333, 0.4854], ["Ga", 0.5, 0.0, 0.4854], ["Ga", 0.6667, 0.3333, 0.4854], ["Ga", 0.8333, 0.6667, 0.4854], ["Ga", 0.8333, 0.1667, 0.4854], ["N", 0.1667, 0.6667, 0.4718], ["N", 0.3333, 1.0, 0.4718], ["N", 0.1667, 0.1667, 0.4718], ["N", 0.3333, 0.5, 0.4718], ["N", 0.5, 0.8333, 0.4718], ["N", 0.5, 0.3333, 0.4718], ["N", 0.6667, 0.6667, 0.4718], ["N", 0.8333, 1.0, 0.4718], ["N", 0.6667, 0.1667, 0.4718], ["N", 0.8333, 0.5, 0.4718], ["N", 0.0, 0.8333, 0.4718], ["N", 1.0, 0.3333, 0.4718], ["Ga", 0.1667, 0.6667, 0.4302], ["Ga", 0.3333, 1.0, 0.4302], ["Ga", 0.1667, 0.1667, 0.4302], ["Ga", 0.3333, 0.5, 0.4302], ["Ga", 0.5, 0.8333, 0.4302], ["Ga", 0.5, 0.3333, 0.4302], ["Ga", 0.6667, 0.6667, 0.4302], ["Ga", 0.8333, 1.0, 0.4302], ["Ga", 0.6667, 0.1667, 0.4302], ["Ga", 0.8333, 0.5, 0.4302], ["Ga", 0.0, 0.8333, 0.4302], ["Ga", 1.0, 0.3333, 0.4302], ["N", 0.0, 0.5, 0.4166], ["N", 0.1667, 0.8333, 0.4166], ["N", 0.0, 0.0, 0.4166], ["N", 0.1667, 0.3333, 0.4166], ["N", 0.3333, 0.6667, 0.4166], ["N", 0.3333, 0.1667, 0.4166], ["N", 0.5, 0.5, 0.4166], ["N", 0.6667, 0.8333, 0.4166], ["N", 0.5, 0.0, 0.4166], ["N", 0.6667, 0.3333, 0.4166], ["N", 0.8333, 0.6667, 0.4166], ["N", 0.8333, 0.1667, 0.4166], ["Ga", 0.0, 0.5, 0.3751], ["Ga", 0.1667, 0.8333, 0.3751], ["Ga", 0.0, 0.0, 0.3751], ["Ga", 0.1667, 0.3333, 0.3751], ["Ga", 0.3333, 0.6667, 0.3751], ["Ga", 0.3333, 0.1667, 0.3751], ["Ga", 0.5, 0.5, 0.3751], ["Ga", 0.6667, 0.8333, 0.3751], ["Ga", 0.5, 0.0, 0.3751], ["Ga", 0.6667, 0.3333, 0.3751], ["Ga", 0.8333, 0.6667, 0.3751], ["Ga", 0.8333, 0.1667, 0.3751], ["N", 0.1667, 0.6667, 0.3615], ["N", 0.3333, 1.0, 0.3615], ["N", 0.1667, 0.1667, 0.3615], ["N", 0.3333, 0.5, 0.3615], ["N", 0.5, 0.8333, 0.3615], ["N", 0.5, 0.3333, 0.3615], ["N", 0.6667, 0.6667, 0.3615], ["N", 0.8333, 1.0, 0.3615], ["N", 0.6667, 0.1667, 0.3615], ["N", 0.8333, 0.5, 0.3615], ["N", 0.0, 0.8333, 0.3615], ["N", 1.0, 0.3333, 0.3615], ["H", 0.3333, 1.0, 0.3398], ["H", 0.1667, 0.1667, 0.3398], ["H", 0.3333, 0.5, 0.3398], ["H", 0.5, 0.8333, 0.3398], ["H", 0.6667, 0.6667, 0.3398], ["H", 0.6667, 0.1667, 0.3398], ["H", 0.8333, 0.5, 0.3398], ["H", 0.0, 0.8333, 0.3398], ["H", 1.0, 0.3333, 0.3398], ["Ga", 0.0037, 0.5, 0.002], ["Ga", 0.1644, 0.8268, 0.9983], ["Ga", 0.0038, 0.005, 0.9986], ["Ga", 0.1654, 0.3322, 0.0008], ["Ga", 0.3383, 0.6729, 0.0001], ["Ga", 0.328, 0.1649, 0.9987], ["Ga", 0.5025, 0.4993, 0.0046], ["Ga", 0.6721, 0.8377, 0.9991], ["Ga", 0.5072, 0.0075, 0.9976], ["Ga", 0.6741, 0.3346, 0.0017], ["Ga", 0.8331, 0.6649, 0.0026], ["Ga", 0.8365, 0.1703, 0.9992], ["N", 0.1708, 0.6665, 0.0147], ["N", 0.3338, 0.9987, 0.0112], ["N", 0.1662, 0.1677, 0.0146], ["N", 0.3356, 0.5016, 0.0124], ["N", 0.5047, 0.839, 0.0128], ["N", 0.5022, 0.3316, 0.0128], ["N", 0.6654, 0.6676, 0.0147], ["N", 0.8378, 0.0044, 0.013], ["N", 0.67, 0.1682, 0.0142], ["N", 0.8379, 0.5015, 0.015], ["N", 0.0008, 0.8358, 0.0127], ["N", 0.0014, 0.3329, 0.0148], ["Ga", 0.1673, 0.6672, 0.0554], ["Ga", 0.3337, 0.9993, 0.0537], ["Ga", 0.1661, 0.1661, 0.0553], ["Ga", 0.3324, 0.5004, 0.0553], ["Ga", 0.5011, 0.8349, 0.0544], ["Ga", 0.4999, 0.3317, 0.0553], ["Ga", 0.6671, 0.6682, 0.056], ["Ga", 0.8346, 0.0012, 0.0545], ["Ga", 0.6671, 0.1658, 0.0551], ["Ga", 0.8343, 0.5, 0.0559], ["Ga", 0.0013, 0.8349, 0.0546], ["Ga", 0.9995, 0.3325, 0.0555], ["N", 0.0, 0.5, 0.0687], ["N", 0.1667, 0.8333, 0.0687], ["N", 0.0, 0.0, 0.0687], ["N", 0.1667, 0.3333, 0.0687], ["N", 0.3333, 0.6667, 0.0687], ["N", 0.3333, 0.1667, 0.0687], ["N", 0.5, 0.5, 0.0687], ["N", 0.6667, 0.8333, 0.0687], ["N", 0.5, 0.0, 0.0687], ["N", 0.6667, 0.3333, 0.0687], ["N", 0.8333, 0.6667, 0.0687], ["N", 0.8333, 0.1667, 0.0687], ["Ga", 0.0, 0.5, 0.1103], ["Ga", 0.1667, 0.8333, 0.1103], ["Ga", 0.0, 0.0, 0.1103], ["Ga", 0.1667, 0.3333, 0.1103], ["Ga", 0.3333, 0.6667, 0.1103], ["Ga", 0.3333, 0.1667, 0.1103], ["Ga", 0.5, 0.5, 0.1103], ["Ga", 0.6667, 0.8333, 0.1103], ["Ga", 0.5, 0.0, 0.1103], ["Ga", 0.6667, 0.3333, 0.1103], ["Ga", 0.8333, 0.6667, 0.1103], ["Ga", 0.8333, 0.1667, 0.1103], ["N", 0.1667, 0.6667, 0.1239], ["N", 0.3333, 1.0, 0.1239], ["N", 0.1667, 0.1667, 0.1239], ["N", 0.3333, 0.5, 0.1239], ["N", 0.5, 0.8333, 0.1239], ["N", 0.5, 0.3333, 0.1239], ["N", 0.6667, 0.6667, 0.1239], ["N", 0.8333, 1.0, 0.1239], ["N", 0.6667, 0.1667, 0.1239], ["N", 0.8333, 0.5, 0.1239], ["N", 0.0, 0.8333, 0.1239], ["N", 1.0, 0.3333, 0.1239], ["Ga", 0.1667, 0.6667, 0.1654], ["Ga", 0.3333, 1.0, 0.1654], ["Ga", 0.1667, 0.1667, 0.1654], ["Ga", 0.3333, 0.5, 0.1654], ["Ga", 0.5, 0.8333, 0.1654], ["Ga", 0.5, 0.3333, 0.1654], ["Ga", 0.6667, 0.6667, 0.1654], ["Ga", 0.8333, 1.0, 0.1654], ["Ga", 0.6667, 0.1667, 0.1654], ["Ga", 0.8333, 0.5, 0.1654], ["Ga", 0.0, 0.8333, 0.1654], ["Ga", 1.0, 0.3333, 0.1654], ["N", 0.0, 0.5, 0.179], ["N", 0.1667, 0.8333, 0.179], ["N", 0.0, 0.0, 0.179], ["N", 0.1667, 0.3333, 0.179], ["N", 0.3333, 0.6667, 0.179], ["N", 0.3333, 0.1667, 0.179], ["N", 0.5, 0.5, 0.179], ["N", 0.6667, 0.8333, 0.179], ["N", 0.5, 0.0, 0.179], ["N", 0.6667, 0.3333, 0.179], ["N", 0.8333, 0.6667, 0.179], ["N", 0.8333, 0.1667, 0.179], ["Ga", 0.0, 0.5, 0.2205], ["Ga", 0.1667, 0.8333, 0.2205], ["Ga", 0.0, 0.0, 0.2205], ["Ga", 0.1667, 0.3333, 0.2205], ["Ga", 0.3333, 0.6667, 0.2205], ["Ga", 0.3333, 0.1667, 0.2205], ["Ga", 0.5, 0.5, 0.2205], ["Ga", 0.6667, 0.8333, 0.2205], ["Ga", 0.5, 0.0, 0.2205], ["Ga", 0.6667, 0.3333, 0.2205], ["Ga", 0.8333, 0.6667, 0.2205], ["Ga", 0.8333, 0.1667, 0.2205], ["N", 0.1667, 0.6667, 0.2341], ["N", 0.3333, 1.0, 0.2341], ["N", 0.1667, 0.1667, 0.2341], ["N", 0.3333, 0.5, 0.2341], ["N", 0.5, 0.8333, 0.2341], ["N", 0.5, 0.3333, 0.2341], ["N", 0.6667, 0.6667, 0.2341], ["N", 0.8333, 1.0, 0.2341], ["N", 0.6667, 0.1667, 0.2341], ["N", 0.8333, 0.5, 0.2341], ["N", 0.0, 0.8333, 0.2341], ["N", 1.0, 0.3333, 0.2341], ["H", 0.3333, 1.0, 0.2558], ["H", 0.1667, 0.1667, 0.2558], ["H", 0.3333, 0.5, 0.2558], ["H", 0.5, 0.8333, 0.2558], ["H", 0.6667, 0.6667, 0.2558], ["H", 0.6667, 0.1667, 0.2558], ["H", 0.8333, 0.5, 0.2558], ["H", 0.0, 0.8333, 0.2558], ["H", 1.0, 0.3333, 0.2558], ["O", 0.008, 0.39, 0.8652], ["O", 0.7894, 0.6351, 0.9649], ["O", 0.6277, 0.2797, 0.7375], ["O", 0.0019, 0.4988, 0.6323], ["Sm", 0.8676, 0.4781, 0.8809], ["O", 0.141, 0.5066, 0.9198], ["Sm", 0.4253, 0.1075, 0.7245], ["Ge", 0.9865, 0.8276, 0.6445], ["O", 0.9494, 0.476, 0.8112], ["O", 0.7164, 0.8569, 0.7508], ["O", 0.0151, 0.0156, 0.9586], ["O", 0.068, 0.1306, 0.6813], ["O", 0.1204, 0.7643, 0.9617], ["O", 0.3, 0.9645, 0.8743], ["Ge", 0.7493, 0.7368, 0.8195], ["O", 0.161, 0.1633, 0.7887], ["Ge", 0.1404, 0.6529, 0.6438], ["Sm", 0.9808, 0.4718, 0.704], ["O", 0.6425, 0.8036, 0.6361], ["O", 0.4506, 0.7249, 0.7727], ["O", 0.8018, 0.6082, 0.8271], ["O", 0.8905, 0.1836, 0.6382], ["O", 0.8257, 0.1706, 0.83], ["Ge", 0.4491, 0.308, 0.9146], ["Sm", 0.8629, 0.8118, 0.9335], ["O", 0.2469, 0.9931, 0.7651], ["O", 0.6797, 0.0608, 0.9121], ["Sm", 0.9069, 0.1019, 0.7931], ["Ge", 0.1872, 0.8387, 0.7859], ["Sm", 0.3741, 0.7958, 0.6906], ["O", 0.6989, 0.6246, 0.6789], ["O", 0.9153, 0.3712, 0.7448], ["O", 0.0008, 0.9782, 0.6314], ["Ge", 0.6827, 0.1963, 0.8286], ["O", 0.5093, 0.0072, 0.6324], ["O", 0.3967, 0.1818, 0.832], ["Ge", 0.6407, 0.4424, 0.6655], ["O", 0.2649, 0.2174, 0.9114], ["O", 0.7775, 0.4402, 0.6859], ["Ge", 0.2425, 0.3491, 0.7947], ["Sm", 0.5434, 0.8515, 0.9319], ["O", 0.8447, 0.2081, 0.9604], ["O", 0.7788, 0.9486, 0.867], ["O", 0.4524, 0.6383, 0.6809], ["O", 0.2998, 0.1821, 0.9618], ["O", 0.1393, 0.6712, 0.6801], ["O", 0.471, 0.759, 0.8846], ["O", 0.0213, 0.1395, 0.7457], ["Ge", 0.5826, 0.6919, 0.7622], ["O", 0.5357, 0.562, 0.7365], ["O", 0.3407, 0.6943, 0.9607], ["O", 0.4541, 0.0713, 0.682], ["O", 0.3097, 0.6932, 0.6349], ["Sm", 0.8625, 0.1534, 0.8826], ["O", 0.0309, 0.4921, 0.9633], ["Ge", 0.6386, 0.7889, 0.8756], ["O", 0.6586, 0.2461, 0.7947], ["Sm", 0.5331, 0.3981, 0.8404], ["Sm", 0.2464, 0.615, 0.8788], ["O", 0.1845, 0.6901, 0.7711], ["O", 0.3348, 0.1402, 0.6339], ["O", 0.6891, 0.84, 0.9612], ["Sm", 0.7076, 0.5114, 0.7249], ["O", 0.7036, 0.3321, 0.8515], ["O", 0.6544, 0.6435, 0.7893], ["O", 0.1889, 0.324, 0.6345], ["Ge", 0.7555, 0.2993, 0.7624], ["O", 0.0052, 0.7615, 0.7894], ["O", 0.0206, 0.2045, 0.9179], ["O", 0.8016, 0.0227, 0.7057], ["O", 0.2483, 0.8813, 0.7144], ["O", 0.5249, 0.44, 0.9429], ["O", 0.2451, 0.4418, 0.7631], ["O", 0.6248, 0.6749, 0.8473], ["O", 0.0426, 0.8769, 0.9064], ["O", 0.5404, 0.0362, 0.8397], ["O", 0.1354, 0.8087, 0.6317], ["O", 0.041, 0.9481, 0.7284], ["Ge", 0.1642, 0.0973, 0.7542], ["O", 0.2342, 0.5754, 0.8336], ["Ge", 0.6876, 0.9869, 0.7353], ["O", 0.9986, 0.8447, 0.6805], ["O", 0.2698, 0.8788, 0.8182], ["Ge", 0.3735, 0.0224, 0.8407], ["Ge", 0.1572, 0.8328, 0.8926], ["O", 0.143, 0.3174, 0.9615], ["Ge", 0.9722, 0.0569, 0.7117], ["O", 0.7823, 0.4902, 0.7698], ["Ge", 0.8916, 0.5849, 0.7977], ["Ge", 0.0472, 0.2501, 0.6576], ["Ge", 0.0052, 0.3399, 0.9388], ["Ge", 0.5863, 0.6604, 0.6579], ["O", 0.6773, 0.7617, 0.9101], ["O", 0.848, 0.6719, 0.6319], ["O", 0.5228, 0.9426, 0.7237], ["Ge", 0.7016, 0.4836, 0.9429], ["O", 0.8038, 0.5708, 0.9138], ["O", 0.5032, 0.3715, 0.6915], ["O", 0.5419, 0.5054, 0.6366], ["O", 0.0797, 0.3133, 0.8102], ["O", 0.0938, 0.3759, 0.6849], ["O", 0.4947, 0.4036, 0.8833], ["Sm", 0.3441, 0.4362, 0.7085], ["Ge", 0.6838, 0.189, 0.9366], ["Ge", 0.0659, 0.4424, 0.8301], ["O", 0.2761, 0.6093, 0.7217], ["O", 0.8557, 0.326, 0.9153], ["Ge", 0.4732, 0.1284, 0.6478], ["O", 0.8559, 0.9069, 0.8108], ["O", 0.3927, 0.4265, 0.8125], ["Ge", 0.2836, 0.6194, 0.7586], ["O", 0.5769, 0.2508, 0.9164], ["O", 0.2987, 0.2165, 0.7322], ["O", 0.623, 0.3087, 0.6385], ["O", 0.5516, 0.0387, 0.9591], ["O", 0.0747, 0.6719, 0.8735], ["Ge", 0.0706, 0.8126, 0.7104], ["O", 0.9518, 0.6509, 0.7238], ["Ge", 0.1546, 0.1759, 0.942], ["O", 0.7093, 0.348, 0.9624], ["O", 0.7481, 0.1127, 0.7626], ["O", 0.2569, 0.7759, 0.9147], ["Ge", 0.1753, 0.6538, 0.945]]}, "structure_after_r2scan": {"lattice_angstrom": [[9.567, 5.524, 0.0], [-9.567, 5.524, 0.0], [0.0, 0.0, 47.106]], "sites_fractional": [["Ga", 0.998, 0.4944, 0.5937], ["Ga", 0.166, 0.8329, 0.5918], ["Ga", 0.0002, 0.9988, 0.5936], ["Ga", 0.1691, 0.3317, 0.5965], ["Ga", 0.3339, 0.6696, 0.5953], ["Ga", 0.33, 0.1626, 0.5961], ["Ga", 0.5028, 0.4985, 0.5971], ["Ga", 0.6667, 0.8294, 0.5967], ["Ga", 0.5011, 0.9946, 0.5949], ["Ga", 0.6651, 0.3324, 0.5963], ["Ga", 0.8333, 0.6645, 0.5934], ["Ga", 0.8427, 0.1684, 0.6], ["N", 0.1652, 0.6642, 0.5808], ["N", 0.335, 0.9984, 0.5813], ["N", 0.1681, 0.1658, 0.5816], ["N", 0.3367, 0.5016, 0.5837], ["N", 0.5021, 0.8311, 0.5818], ["N", 0.4992, 0.3316, 0.5827], ["N", 0.6659, 0.6643, 0.5818], ["N", 0.8309, 0.999, 0.5832], ["N", 0.6727, 0.1681, 0.5844], ["N", 0.8303, 0.4949, 0.582], ["N", 0.9992, 0.8313, 0.5799], ["N", 0.0025, 0.3302, 0.582], ["Ga", 0.1667, 0.6661, 0.5398], ["Ga", 0.334, 0.0005, 0.5402], ["Ga", 0.1674, 0.167, 0.5405], ["Ga", 0.3339, 0.5001, 0.5414], ["Ga", 0.5005, 0.833, 0.5405], ["Ga", 0.4999, 0.3335, 0.541], ["Ga", 0.6659, 0.6666, 0.5406], ["Ga", 0.8322, 0.0003, 0.5413], ["Ga", 0.6691, 0.1677, 0.5417], ["Ga", 0.8325, 0.499, 0.5403], ["Ga", 0.9997, 0.8333, 0.5393], ["Ga", 0.0001, 0.3318, 0.5408], ["N", 0.0, 0.5, 0.5269], ["N", 0.1667, 0.8333, 0.5269], ["N", 0.0, 0.0, 0.5269], ["N", 0.1667, 0.3333, 0.5269], ["N", 0.3333, 0.6667, 0.5269], ["N", 0.3333, 0.1667, 0.5269], ["N", 0.5, 0.5, 0.5269], ["N", 0.6667, 0.8333, 0.5269], ["N", 0.5, 0.0, 0.5269], ["N", 0.6667, 0.3333, 0.5269], ["N", 0.8333, 0.6667, 0.5269], ["N", 0.8333, 0.1667, 0.5269], ["Ga", 0.0, 0.5, 0.4854], ["Ga", 0.1667, 0.8333, 0.4854], ["Ga", 0.0, 0.0, 0.4854], ["Ga", 0.1667, 0.3333, 0.4854], ["Ga", 0.3333, 0.6667, 0.4854], ["Ga", 0.3333, 0.1667, 0.4854], ["Ga", 0.5, 0.5, 0.4854], ["Ga", 0.6667, 0.8333, 0.4854], ["Ga", 0.5, 0.0, 0.4854], ["Ga", 0.6667, 0.3333, 0.4854], ["Ga", 0.8333, 0.6667, 0.4854], ["Ga", 0.8333, 0.1667, 0.4854], ["N", 0.1667, 0.6667, 0.4718], ["N", 0.3333, 1.0, 0.4718], ["N", 0.1667, 0.1667, 0.4718], ["N", 0.3333, 0.5, 0.4718], ["N", 0.5, 0.8333, 0.4718], ["N", 0.5, 0.3333, 0.4718], ["N", 0.6667, 0.6667, 0.4718], ["N", 0.8333, 1.0, 0.4718], ["N", 0.6667, 0.1667, 0.4718], ["N", 0.8333, 0.5, 0.4718], ["N", 0.0, 0.8333, 0.4718], ["N", 1.0, 0.3333, 0.4718], ["Ga", 0.1667, 0.6667, 0.4302], ["Ga", 0.3333, 1.0, 0.4302], ["Ga", 0.1667, 0.1667, 0.4302], ["Ga", 0.3333, 0.5, 0.4302], ["Ga", 0.5, 0.8333, 0.4302], ["Ga", 0.5, 0.3333, 0.4302], ["Ga", 0.6667, 0.6667, 0.4302], ["Ga", 0.8333, 1.0, 0.4302], ["Ga", 0.6667, 0.1667, 0.4302], ["Ga", 0.8333, 0.5, 0.4302], ["Ga", 0.0, 0.8333, 0.4302], ["Ga", 1.0, 0.3333, 0.4302], ["N", 0.0, 0.5, 0.4166], ["N", 0.1667, 0.8333, 0.4166], ["N", 0.0, 0.0, 0.4166], ["N", 0.1667, 0.3333, 0.4166], ["N", 0.3333, 0.6667, 0.4166], ["N", 0.3333, 0.1667, 0.4166], ["N", 0.5, 0.5, 0.4166], ["N", 0.6667, 0.8333, 0.4166], ["N", 0.5, 0.0, 0.4166], ["N", 0.6667, 0.3333, 0.4166], ["N", 0.8333, 0.6667, 0.4166], ["N", 0.8333, 0.1667, 0.4166], ["Ga", 0.0, 0.5, 0.3751], ["Ga", 0.1667, 0.8333, 0.3751], ["Ga", 0.0, 0.0, 0.3751], ["Ga", 0.1667, 0.3333, 0.3751], ["Ga", 0.3333, 0.6667, 0.3751], ["Ga", 0.3333, 0.1667, 0.3751], ["Ga", 0.5, 0.5, 0.3751], ["Ga", 0.6667, 0.8333, 0.3751], ["Ga", 0.5, 0.0, 0.3751], ["Ga", 0.6667, 0.3333, 0.3751], ["Ga", 0.8333, 0.6667, 0.3751], ["Ga", 0.8333, 0.1667, 0.3751], ["N", 0.1667, 0.6667, 0.3615], ["N", 0.3333, 1.0, 0.3615], ["N", 0.1667, 0.1667, 0.3615], ["N", 0.3333, 0.5, 0.3615], ["N", 0.5, 0.8333, 0.3615], ["N", 0.5, 0.3333, 0.3615], ["N", 0.6667, 0.6667, 0.3615], ["N", 0.8333, 1.0, 0.3615], ["N", 0.6667, 0.1667, 0.3615], ["N", 0.8333, 0.5, 0.3615], ["N", 0.0, 0.8333, 0.3615], ["N", 1.0, 0.3333, 0.3615], ["H", 0.3333, 1.0, 0.3398], ["H", 0.1667, 0.1667, 0.3398], ["H", 0.3333, 0.5, 0.3398], ["H", 0.5, 0.8333, 0.3398], ["H", 0.6667, 0.6667, 0.3398], ["H", 0.6667, 0.1667, 0.3398], ["H", 0.8333, 0.5, 0.3398], ["H", 0.0, 0.8333, 0.3398], ["H", 1.0, 0.3333, 0.3398], ["Ga", 0.9997, 0.5016, 0.0038], ["Ga", 0.1623, 0.83, 0.9993], ["Ga", 0.9991, 0.005, 0.0002], ["Ga", 0.1644, 0.336, 0.0002], ["Ga", 0.3328, 0.6699, 0.0007], ["Ga", 0.3326, 0.1735, 0.9986], ["Ga", 0.5034, 0.5017, 0.9984], ["Ga", 0.6682, 0.8392, 0.9992], ["Ga", 0.5028, 0.0091, 0.9999], ["Ga", 0.6696, 0.3369, 0.0021], ["Ga", 0.8323, 0.669, 0.0003], ["Ga", 0.8325, 0.1717, 0.0003], ["N", 0.1679, 0.6686, 0.0152], ["N", 0.3302, 0.0032, 0.0116], ["N", 0.1663, 0.1704, 0.0135], ["N", 0.3354, 0.5016, 0.012], ["N", 0.4997, 0.8387, 0.0131], ["N", 0.5001, 0.3345, 0.0135], ["N", 0.6653, 0.6698, 0.0134], ["N", 0.8343, 0.006, 0.0136], ["N", 0.6676, 0.1712, 0.0149], ["N", 0.834, 0.5049, 0.0147], ["N", 0.9985, 0.8373, 0.0129], ["N", 0.0001, 0.3344, 0.0151], ["Ga", 0.1675, 0.6675, 0.0558], ["Ga", 0.3327, 0.0005, 0.0541], ["Ga", 0.1665, 0.167, 0.0548], ["Ga", 0.3341, 0.5001, 0.0543], ["Ga", 0.5004, 0.8345, 0.0546], ["Ga", 0.4994, 0.3334, 0.0549], ["Ga", 0.6658, 0.6669, 0.0547], ["Ga", 0.8334, 0.0008, 0.0548], ["Ga", 0.6669, 0.1669, 0.0556], ["Ga", 0.8333, 0.501, 0.0558], ["Ga", 0.9997, 0.8339, 0.0547], ["Ga", 0.9999, 0.3326, 0.0557], ["N", 0.0, 0.5, 0.0687], ["N", 0.1667, 0.8333, 0.0687], ["N", 0.0, 0.0, 0.0687], ["N", 0.1667, 0.3333, 0.0687], ["N", 0.3333, 0.6667, 0.0687], ["N", 0.3333, 0.1667, 0.0687], ["N", 0.5, 0.5, 0.0687], ["N", 0.6667, 0.8333, 0.0687], ["N", 0.5, 0.0, 0.0687], ["N", 0.6667, 0.3333, 0.0687], ["N", 0.8333, 0.6667, 0.0687], ["N", 0.8333, 0.1667, 0.0687], ["Ga", 0.0, 0.5, 0.1103], ["Ga", 0.1667, 0.8333, 0.1103], ["Ga", 0.0, 0.0, 0.1103], ["Ga", 0.1667, 0.3333, 0.1103], ["Ga", 0.3333, 0.6667, 0.1103], ["Ga", 0.3333, 0.1667, 0.1103], ["Ga", 0.5, 0.5, 0.1103], ["Ga", 0.6667, 0.8333, 0.1103], ["Ga", 0.5, 0.0, 0.1103], ["Ga", 0.6667, 0.3333, 0.1103], ["Ga", 0.8333, 0.6667, 0.1103], ["Ga", 0.8333, 0.1667, 0.1103], ["N", 0.1667, 0.6667, 0.1239], ["N", 0.3333, 1.0, 0.1239], ["N", 0.1667, 0.1667, 0.1239], ["N", 0.3333, 0.5, 0.1239], ["N", 0.5, 0.8333, 0.1239], ["N", 0.5, 0.3333, 0.1239], ["N", 0.6667, 0.6667, 0.1239], ["N", 0.8333, 1.0, 0.1239], ["N", 0.6667, 0.1667, 0.1239], ["N", 0.8333, 0.5, 0.1239], ["N", 0.0, 0.8333, 0.1239], ["N", 1.0, 0.3333, 0.1239], ["Ga", 0.1667, 0.6667, 0.1654], ["Ga", 0.3333, 1.0, 0.1654], ["Ga", 0.1667, 0.1667, 0.1654], ["Ga", 0.3333, 0.5, 0.1654], ["Ga", 0.5, 0.8333, 0.1654], ["Ga", 0.5, 0.3333, 0.1654], ["Ga", 0.6667, 0.6667, 0.1654], ["Ga", 0.8333, 1.0, 0.1654], ["Ga", 0.6667, 0.1667, 0.1654], ["Ga", 0.8333, 0.5, 0.1654], ["Ga", 0.0, 0.8333, 0.1654], ["Ga", 1.0, 0.3333, 0.1654], ["N", 0.0, 0.5, 0.179], ["N", 0.1667, 0.8333, 0.179], ["N", 0.0, 0.0, 0.179], ["N", 0.1667, 0.3333, 0.179], ["N", 0.3333, 0.6667, 0.179], ["N", 0.3333, 0.1667, 0.179], ["N", 0.5, 0.5, 0.179], ["N", 0.6667, 0.8333, 0.179], ["N", 0.5, 0.0, 0.179], ["N", 0.6667, 0.3333, 0.179], ["N", 0.8333, 0.6667, 0.179], ["N", 0.8333, 0.1667, 0.179], ["Ga", 0.0, 0.5, 0.2205], ["Ga", 0.1667, 0.8333, 0.2205], ["Ga", 0.0, 0.0, 0.2205], ["Ga", 0.1667, 0.3333, 0.2205], ["Ga", 0.3333, 0.6667, 0.2205], ["Ga", 0.3333, 0.1667, 0.2205], ["Ga", 0.5, 0.5, 0.2205], ["Ga", 0.6667, 0.8333, 0.2205], ["Ga", 0.5, 0.0, 0.2205], ["Ga", 0.6667, 0.3333, 0.2205], ["Ga", 0.8333, 0.6667, 0.2205], ["Ga", 0.8333, 0.1667, 0.2205], ["N", 0.1667, 0.6667, 0.2341], ["N", 0.3333, 1.0, 0.2341], ["N", 0.1667, 0.1667, 0.2341], ["N", 0.3333, 0.5, 0.2341], ["N", 0.5, 0.8333, 0.2341], ["N", 0.5, 0.3333, 0.2341], ["N", 0.6667, 0.6667, 0.2341], ["N", 0.8333, 1.0, 0.2341], ["N", 0.6667, 0.1667, 0.2341], ["N", 0.8333, 0.5, 0.2341], ["N", 0.0, 0.8333, 0.2341], ["N", 1.0, 0.3333, 0.2341], ["H", 0.3333, 1.0, 0.2558], ["H", 0.1667, 0.1667, 0.2558], ["H", 0.3333, 0.5, 0.2558], ["H", 0.5, 0.8333, 0.2558], ["H", 0.6667, 0.6667, 0.2558], ["H", 0.6667, 0.1667, 0.2558], ["H", 0.8333, 0.5, 0.2558], ["H", 0.0, 0.8333, 0.2558], ["H", 1.0, 0.3333, 0.2558], ["O", 0.9982, 0.3952, 0.8669], ["O", 0.8103, 0.6515, 0.9612], ["O", 0.6358, 0.3063, 0.7395], ["O", 0.0084, 0.4987, 0.6328], ["Sm", 0.8821, 0.5125, 0.886], ["O", 0.0987, 0.5116, 0.9191], ["Sm", 0.4314, 0.1467, 0.7224], ["Ge", 0.9822, 0.8244, 0.6451], ["O", 0.9354, 0.4809, 0.8131], ["O", 0.7147, 0.8811, 0.7581], ["O", 0.9938, 0.0164, 0.9599], ["O", 0.05, 0.1283, 0.6822], ["O", 0.1244, 0.7781, 0.9622], ["O", 0.2909, 0.9834, 0.8775], ["Ge", 0.7289, 0.731, 0.8234], ["O", 0.1691, 0.1795, 0.7917], ["Ge", 0.1448, 0.6532, 0.6446], ["Sm", 0.9977, 0.4891, 0.7082], ["O", 0.644, 0.8106, 0.6357], ["O", 0.4435, 0.7466, 0.7727], ["O", 0.8061, 0.6259, 0.8292], ["O", 0.8848, 0.1861, 0.6387], ["O", 0.8067, 0.1784, 0.8316], ["Ge", 0.3722, 0.2433, 0.9248], ["Sm", 0.8353, 0.8278, 0.9303], ["O", 0.2414, 0.0064, 0.7646], ["O", 0.6472, 0.0686, 0.9134], ["Sm", 0.8855, 0.096, 0.7952], ["Ge", 0.1875, 0.8588, 0.7873], ["Sm", 0.3995, 0.8466, 0.6833], ["O", 0.6902, 0.63, 0.6791], ["O", 0.9191, 0.387, 0.7502], ["O", 0.0048, 0.9782, 0.6317], ["Ge", 0.6717, 0.2195, 0.8312], ["O", 0.501, 0.0042, 0.6337], ["O", 0.4056, 0.2007, 0.8381], ["Ge", 0.647, 0.4521, 0.6668], ["O", 0.1907, 0.1354, 0.9132], ["O", 0.788, 0.4607, 0.687], ["Ge", 0.2381, 0.3573, 0.8048], ["Sm", 0.5105, 0.8515, 0.9327], ["O", 0.8256, 0.214, 0.9623], ["O", 0.7861, 0.9356, 0.8831], ["O", 0.453, 0.6578, 0.6808], ["O", 0.3019, 0.2061, 0.9605], ["O", 0.1586, 0.6825, 0.6805], ["O", 0.4667, 0.7853, 0.8809], ["O", 0.0159, 0.1507, 0.7483], ["Ge", 0.5748, 0.7086, 0.765], ["O", 0.5397, 0.5916, 0.7373], ["O", 0.3208, 0.6797, 0.9612], ["O", 0.4914, 0.0987, 0.6816], ["O", 0.3137, 0.7003, 0.6336], ["Sm", 0.826, 0.1572, 0.8827], ["O", 0.016, 0.4978, 0.9649], ["Ge", 0.6231, 0.7831, 0.8804], ["O", 0.6533, 0.2689, 0.7972], ["Sm", 0.5108, 0.4, 0.8605], ["Sm", 0.2468, 0.601, 0.8786], ["O", 0.1802, 0.7056, 0.774], ["O", 0.342, 0.1495, 0.6346], ["O", 0.6791, 0.8572, 0.9612], ["Sm", 0.7179, 0.5405, 0.7268], ["O", 0.7024, 0.3449, 0.8577], ["O", 0.6226, 0.6458, 0.7939], ["O", 0.1834, 0.3224, 0.6349], ["Ge", 0.755, 0.3193, 0.7656], ["O", 0.006, 0.7826, 0.7917], ["O", 0.9904, 0.2112, 0.9183], ["O", 0.7921, 0.027, 0.7094], ["O", 0.2547, 0.9177, 0.7085], ["O", 0.5209, 0.4836, 0.9595], ["O", 0.2593, 0.4613, 0.7746], ["O", 0.6199, 0.6673, 0.8539], ["O", 0.0047, 0.8129, 0.9053], ["O", 0.5391, 0.0526, 0.8427], ["O", 0.1314, 0.8054, 0.6323], ["O", 0.0389, 0.9638, 0.729], ["Ge", 0.1645, 0.119, 0.7565], ["O", 0.2196, 0.5689, 0.8316], ["Ge", 0.6771, 0.9991, 0.7385], ["O", 0.9826, 0.8367, 0.6811], ["O", 0.2697, 0.9016, 0.8198], ["Ge", 0.3713, 0.035, 0.8442], ["Ge", 0.158, 0.8313, 0.8926], ["O", 0.1229, 0.3184, 0.961], ["Ge", 0.9655, 0.0681, 0.7142], ["O", 0.7871, 0.5149, 0.7719], ["Ge", 0.8953, 0.6046, 0.8001], ["Ge", 0.0417, 0.2528, 0.6579], ["Ge", 0.9745, 0.3461, 0.9404], ["Ge", 0.5803, 0.6661, 0.6575], ["O", 0.6112, 0.7169, 0.9144], ["O", 0.8432, 0.6693, 0.6323], ["O", 0.516, 0.9514, 0.725], ["Ge", 0.6713, 0.4949, 0.9452], ["O", 0.7196, 0.5316, 0.9099], ["O", 0.5058, 0.3702, 0.6923], ["O", 0.5338, 0.5091, 0.6371], ["O", 0.0612, 0.3029, 0.8154], ["O", 0.1003, 0.3818, 0.6851], ["O", 0.4082, 0.3795, 0.9015], ["Sm", 0.3325, 0.4499, 0.7076], ["Ge", 0.6542, 0.1937, 0.939], ["Ge", 0.0472, 0.4407, 0.8314], ["O", 0.2383, 0.5793, 0.7279], ["O", 0.8264, 0.3312, 0.9178], ["Ge", 0.486, 0.1447, 0.6473], ["O", 0.8273, 0.9064, 0.8192], ["O", 0.365, 0.42, 0.8296], ["Ge", 0.2717, 0.6219, 0.7638], ["O", 0.5242, 0.2324, 0.9214], ["O", 0.2907, 0.2398, 0.7333], ["O", 0.6324, 0.3217, 0.6385], ["O", 0.5297, 0.0445, 0.9614], ["O", 0.1002, 0.6853, 0.8698], ["Ge", 0.076, 0.8363, 0.7108], ["O", 0.9702, 0.6764, 0.7264], ["Ge", 0.1026, 0.1696, 0.9403], ["O", 0.6851, 0.3533, 0.9624], ["O", 0.735, 0.1291, 0.7647], ["O", 0.2565, 0.7773, 0.9156], ["Ge", 0.161, 0.6562, 0.9461]]}, "definitions": "The barrier for holes is the channel's valence edge less the insulator's, and that for electrons is the insulator's conduction edge less the channel's. By our own rule, the glass's valence edge passes over one filled level for every 20 anions, which in oxides usually puts it 0.2 to 0.7 eV under the highest, and with nitrogen can put it further. Its conduction edge passes over up to as many empty levels that are spread over fewer than ten atoms.", "run_times": ["r²SCAN and HSE06 on the channel's crystal in our DFT code (4 atoms): 11 s on 16 vCPUs (Intel Xeon).", "melt, quench and vibrations of the glass with PET-MAD, 6 runs (114 atoms): 2,715 to 2,934 s each on 4 vCPUs (AMD EPYC).", "r²SCAN relaxation of the glass in our DFT code, 6 runs (114 atoms): 329 to 1,053 s each on 16 vCPUs (Intel Xeon).", "levels of the glass in our DFT code, once with HSE06 and twice with dielectric-dependent PBE0, 6 runs (114 atoms): 584 to 788 s each on 16 vCPUs (Intel Xeon).", "melt and quench of the insulator on the channel with PET-MAD, 10 runs (291 atoms): 1,338 to 1,993 s each on 16 vCPUs (AMD EPYC).", "r²SCAN relaxation of the stack in our DFT code, 10 runs (381 atoms): 588 to 1,429 s each on 16 vCPUs (Intel Xeon)."]}